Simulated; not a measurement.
{"formula": "Mn3TeO8", "space_group": "Cmc2_1", "property": "band gap", "method": {"name": "HSE06, without phonons or spin–orbit coupling, but for the values that name the coupling", "program": "dft", "known_error": "In our tests on 44 magnetic insulators of 3d metals, HSE06 missed the measured gap, mostly an edge of absorption, by 0.7 eV on average, and was usually too wide."}, "notes": ["Whether the gap is direct is judged in the zone of the magnetic cell, which is twice as large as the crystal's primitive cell and folds its bands.", "Excitations within a partly filled d shell can absorb light far below this gap.", "That is with the moments along c, and is only an estimate, since a magnet's band edges may be other states in the two methods.", "The remaining notes are on the crystal's structure and ground state.", "r²SCAN+U can choose the wrong magnetic order, or give one to a crystal that really has none.", "With a U, an order of the d orbitals can distort a crystal far more than it really does."], "values": {"band_gap_eV": 2.72, "gap_type": "direct", "least_direct_gap_eV": 2.72, "band_gap_with_spin_orbit_eV": 2.71, "sizes_of_the_largest_moments_within_atomic_spheres_μB": {"Mn": 3.31}}, "structure": {"cell": {"a": 5.747, "b": 10.486, "c": 9.171}, "sites": [["Mn", "4a", 0, 0.1738, 0], ["Mn", "8b", 0.2478, 0.4219, 0.0044], ["Te", "4a", 0, 0.3168, 0.7262], ["O", "4a", 0, 0.0084, 0.9158], ["O", "4a", 0, 0.1616, 0.6133], ["O", "4a", 0, 0.3336, 0.0969], ["O", "4a", 0, 0.4654, 0.8603], ["O", "8b", 0.2161, 0.2423, 0.8668], ["O", "8b", 0.2441, 0.3952, 0.6174]], "relaxed_in": "r²SCAN+U (U = 1.7 eV on Mn)", "starting_structure": "a calculated one from the Alexandria database"}, "ground_state": {"method": "r²SCAN+U", "program": "dft", "energy_above_hull_meV_per_atom": 67, "band_gap_eV": 1.41, "band_gap_with_spin_orbit_eV": 1.4, "magnetic_order": "antiferromagnetic"}, "notes_on_the_results": {"notes": ["The gap with spin–orbit coupling is HSE06's, less the 0.01 eV that the coupling takes from the gap in r²SCAN+U on this structure.", "The remaining notes are on the crystal's structure and ground state.", "The crystal's relaxation began in space group P6_3mc with 24 atoms in the primitive cell, and didn't keep that symmetry.", "Another structure of this formula, one from OQMD in space group P1, lies 38 meV per atom below the crystal."]}, "run_times": {"this_property": ["HSE06 single point with band energies (48 atoms, 18 k-points, bands at 7 k-points, spin-polarised): 95 s on 32 vCPUs (AMD EPYC)."]}}